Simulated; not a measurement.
{"formula": "YScSe3", "space_group": "C2/m", "property": "self-trapping of a carrier as a small polaron", "of": {"carrier": "hole"}, "method": {"name": "r²SCAN+rVV10 supercell at one k-point, searched from several distortions in PBEsol, with the carrier's self-interaction avoided by taking its energy from an orbital of the distorted, neutral cell and its forces from a run with a twentieth of it, and corrected for the cell's size", "program": "VASP 6.6.1, with our DFT code for the permittivities, and pydefect 0.10.1 for the correction", "known_error": "In 34 cases in oxides and halides, of which only three were free holes, it agreed with measurement on whether a carrier traps itself."}, "notes": ["A starting distortion around a single atom was calculated for Se, and for no other element.", "Only a few of the crystal's bonds and sites were distorted, so a trap elsewhere isn't ruled out."], "caution": "The crystal's structure or ground state is in some doubt; see the notes after the results.", "structure": {"cell": {"a": 6.822, "b": 12.063, "c": 6.68, "beta": 109.79}, "sites": [["Y", "4g", 0, 0.3318, 0], ["Sc", "2a", 0, 0, 0], ["Sc", "2d", 0, 0.5, 0.5], ["Se", "4i", 0.25, 0, 0.743], ["Se", "8j", 0.244, 0.156, 0.2535]], "relaxed_in": "r²SCAN+rVV10", "starting_structure": "a calculated one from the Alexandria database"}, "values": {"trapping_energy_eV": 0.0}, "ground_state": {"method": "r²SCAN+rVV10", "program": "our DFT code", "energy_above_hull_meV_per_atom": 25, "magnetic_order": "none"}, "notes_on_the_results": {"notes": ["The supercell has 50 atoms, and its images lie 11.0 Å apart. In that cell, at one mean-value k-point, away from Γ, VASP relaxed four starting distortions with PBEsol, in which none bound the hole, and then the likeliest of them with r²SCAN+rVV10. In r²SCAN+rVV10, at that k-point, the undistorted cell's highest filled orbital is 85% on Se, 9% on Y and 6% on Sc, counting only what lies within spheres about the atoms.", "No self-trapped hole was found. Held on a pair of Se that were 3.93 Å apart, it costs 0.43 eV more than a free hole at the valence-band top, and is on the verge of spreading out. So the trapping energy is given as 0. A large polaron, wider than the cell, isn't ruled out.", "The remaining notes are on the crystal's structure and ground state.", "At its size, the gap in r²SCAN+rVV10 is typically 20 to 40% too narrow, by our tests, and can be under half the real one."]}, "run_times": {"this_property": ["Our DFT code, r²SCAN single point, 2 runs (10 atoms): 8 s (36 k-points) and 21 s (180 k-points) on 4 vCPUs (AMD EPYC).", "Our DFT code, r²SCAN single point with band energies, 2 runs (10 atoms, 36 k-points): 13 s (bands at 18 k-points) and 25 s (bands at 68 k-points) on 4 vCPUs (AMD EPYC).", "Our DFT code, r²SCAN DFPT Γ-point phonons, permittivity and Born charges with their ground state (10 atoms, 4×4×4 k-mesh, further k-points of its own for the field's response): 65 s on 16 vCPUs (AMD EPYC).", "pydefect, finite-size charge corrections, 2 runs: 3 to 4 s each on 4 vCPUs (Intel Xeon)."]}}